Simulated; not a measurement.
{"formula": "LuNi2", "space_group": "Fd-3m", "property": "Bader charges", "method": {"name": "r²SCAN, with Bader's analysis of the density", "program": "our DFT code", "known_error": "In our tests on over 100 crystals, our DFT code's and VASP's mean charges of an element differed by 0.01 e in the median, and by about 0.3 e at most, in perchlorates, where our DFT code's match a calculation with all the electrons."}, "notes": ["A Bader charge is not an oxidation state: in a salt it's usually smaller, and in an alloy it also counts how the atoms share the space.", "Our own script averages the atoms' charges, and gives any maximum of the density on a bond between two like atoms of a non-metal or metalloid to those atoms.", "Electrons between the atoms, as in an electride, count as an atom's unless the density has a maximum there."], "caution": "The crystal's structure or ground state is in some doubt; see the notes after the results.", "structure": {"origin_choice": 2, "cell": {"a": 7.002}, "sites": [["Lu", "8a", 0.125, 0.125, 0.125], ["Ni", "16d", 0.5, 0.5, 0.5]], "relaxed_in": "r²SCAN", "starting_structure": "a measured one from the Crystallography Open Database"}, "values": {"mean_charges_e": {"Lu": 1.43, "Ni": -0.72}, "mean_basin_volumes_Å3": {"Lu": 13.9, "Ni": 14.5}}, "ground_state": {"method": "r²SCAN", "program": "our DFT code", "energy_above_hull_meV_per_atom": 0, "magnetic_order": "none"}, "notes_on_the_results": {"notes": ["The remaining notes are on the crystal's structure and ground state.", "Learned potentials relaxed some other structures of this formula and put them higher, and DFT didn't calculate them, so one may still be lower."]}, "run_times": {"this_property": ["Our DFT code, r²SCAN single point with Bader charges (6 atoms, 1,024 k-points): 9 s on 4 vCPUs (AMD EPYC)."]}}